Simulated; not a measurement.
{"formula": "SrLa3Cu2O8", "space_group": "Amm2", "property": "orbital make-up of the electronic states", "method": {"name": "r²SCAN, with Löwdin's projections of the states", "program": "our DFT code", "known_error": "In our tests on 61 crystals, our DFT code and VASP agreed within 0.05 eV on a centre and 1 point on a share nine times in ten, but another choice of orbitals often changes a share by 10 to 60% of itself, and typically moves a centre by 0.1 eV, or by 0.3 for an early metal's d and 0.7 for a metal's p."}, "notes": ["Our DFT code projects the states on free atoms' orbitals, made orthogonal by Löwdin's method, and our own script averages over energy, so counts and shares are approximate.", "A shell's centre is the mean energy of the middle 80% of its filled states, over all its element's atoms, and its marks are the means around their 10% and 90% points. Its count includes its share of the bonds, so a formally empty shell has one too.", "What a shell has below the lowest energy that is counted, as in the 2s bands of N, O and F, is left out, so its count can be short.", "Energies are from the Fermi level, and states are counted down to −12 eV. A shell may have gaps between its marks, so its centre is a mean and needn't be a level. Weight in a distant band can pull a mark far out, and the centre too.", "Densities of states are of both spins, and are converged to about 5%, except beside narrow peaks and in dips. Those at the Fermi level are averaged over about 0.1 eV, so beside a steep edge they take in its tail.", "The rest of the states lies in shells that aren't named, such as most elements' outer s, or in no orbital, as between the atoms. Most metals' empty p shells aren't projected on, so their neighbours' counts and shares take in part of that weight.", "The empty d shell of Sr is projected on for the shares, and not for the counts.", "The d shells of Sr and La are wide enough to take in part of the neighbours' states, so their weight in the filled states and at the Fermi level can be too high.", "The f shell of La is empty in the free atom, so its count is mixed in from other states, and its weight in the filled states and at the Fermi level depends much on the projection.", "The remaining notes are on the crystal's structure and ground state.", "Without a U, r²SCAN can turn an insulating oxide or halide with moments into a metal.", "r²SCAN can give a metal moments that are too large, or that the real one lacks, and can choose the wrong order."], "caution": "The crystal's structure or ground state is in some doubt; see the notes after the results.", "values": {"filled_shells": {"La 5d": {"electrons_per_atom": 1.2, "centre_eV": -3.43, "lower_mark_eV": -5.4, "upper_mark_eV": -2.0}, "La 4f": {"electrons_per_atom": 0.2, "centre_eV": -2.57, "lower_mark_eV": -4.7, "upper_mark_eV": -1.5}, "Cu 3d": {"electrons_per_atom": 9.1, "centre_eV": -3.36, "lower_mark_eV": -5.7, "upper_mark_eV": -1.2}, "O 2p": {"electrons_per_atom": 4.9, "centre_eV": -3.1, "lower_mark_eV": -5.7, "upper_mark_eV": -1.5}}, "states_at_the_fermi_level_per_eV_per_atom": 0.06, "mean_states_per_eV_per_atom_in_ranges_from_the_fermi_level": {"−1.5 to 0 eV": 0.33, "−0.3 to 0 eV": 0.073, "0 to 0.3 eV": 0.16, "0 to 1.5 eV": 0.12}, "shares_at_the_fermi_level_percent": {"O 2p": 46, "Cu 3d": 45, "La 5d": 2, "La 4f": 1, "Sr 4d": 1, "the rest": 5}, "states_at_the_fermi_level_per_eV_per_atom_of_its_element": {"Sr 4d": 0.008, "La 5d": 0.005, "La 4f": 0.003, "Cu 3d": 0.19, "O 2p": 0.048}}, "structure": {"cell": {"a": 5.373, "b": 5.372, "c": 12.912}, "sites": [["Sr", "2a", 0, 0, 0], ["La", "2a", 0, 0, 0.2788], ["La", "2b", 0.5, 0, 0.5034], ["La", "2b", 0.5, 0, 0.7813], ["Cu", "2a", 0, 0, 0.6409], ["Cu", "2b", 0.5, 0, 0.1379], ["O", "2a", 0, 0, 0.4686], ["O", "2a", 0, 0, 0.8039], ["O", "2b", 0.5, 0, 0.3259], ["O", "2b", 0.5, 0, 0.9579], ["O", "8f", 0.2539, 0.2527, 0.6441]], "relaxed_in": "r²SCAN", "starting_structure": "a calculated one from the Materials Project"}, "ground_state": {"method": "r²SCAN", "program": "our DFT code", "energy_above_hull_meV_per_atom": 9, "magnetic_order": "ferrimagnetic", "kind_of_order_is_decided_in_this_method": false}, "notes_on_the_results": {"notes": ["Within 1.5 eV of the Fermi level the density of states, per eV and atom and averaged over about 0.1 eV, is highest (1.12) at −1.40 eV. Within 1.5 eV of the Fermi level it is lowest (0.043) at −0.10 eV.", "The remaining notes are on the crystal's structure and ground state.", "The magnetic order is undecided, since the lowest states are too close to rank with confidence."]}, "run_times": {"this_property": ["Our DFT code, r²SCAN single point with density of states, 2 runs (14 atoms, 7×7×7 k-mesh, 2,028-point k-mesh for the density of states, spin-polarised): 2.7 to 3.1 min each on 16 vCPUs (AMD EPYC).", "Of these, the runs added for the analysis of the shells (methods run: r²SCAN) used 50 vCPU-minutes.", "Of these, the runs added for the analysis of the Fermi level (methods run: r²SCAN) used 43 vCPU-minutes.", "A calculation may also rest on runs that weren't added for it."]}}